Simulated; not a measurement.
{"formula": "Sn2Se3S", "space_group": "Pm", "property": "electric field gradients and quadrupole couplings", "method": {"name": "r²SCAN+rVV10", "program": "dft", "known_error": "In our tests on 74 crystals, 83 quadrupole couplings of various elements lay typically 10% from the measured ones, and within 25% four times in five, though small ones can be far off."}, "notes": ["The gradients are for atoms at rest. Vzz is the tensor's principal value of largest size. A coupling is the size of eQVzz/h, for the isotope's tabulated quadrupole moment Q (Stone, IAEA, INDC(NDS)-0833, 2021). A site's number counts its element's sites in the structure's order.", "Spin–orbit coupling is left out, which can move the gradients at and beside Sn. In our tests it moved some heavy elements' by next to nothing, and Bi's in Bi₂Se₃ by over half."], "caution": "The crystal's structure or ground state is in some doubt; see the notes after the results.", "values": {"sites": {"Sn1": {"Vzz_1e21_V_per_m2": -1.3, "asymmetry": 0.79}, "Sn2": {"Vzz_1e21_V_per_m2": 0.91, "asymmetry": 0.21}, "Se1": {"Vzz_1e21_V_per_m2": -6.45, "asymmetry": 0.03}, "Se2": {"Vzz_1e21_V_per_m2": -7.59, "asymmetry": 0.35}, "Se3": {"Vzz_1e21_V_per_m2": -6.49, "asymmetry": 0.08}, "S": {"Vzz_1e21_V_per_m2": -5.82, "asymmetry": 0.15, "Vzz_axis": "along a", "isotope": "33S", "quadrupole_coupling_size_MHz": 9.76, "highest_NQR_line_MHz": 4.9}}}, "structure": {"cell": {"a": 6.179, "b": 3.786, "c": 6.551, "beta": 89.97}, "sites": [["Sn", "1a", 0, 0, 0], ["Sn", "1b", 0.0035, 0.5, 0.4957], ["Se", "1a", 0.2595, 0, 0.3298], ["Se", "1a", 0.7449, 0, 0.6635], ["Se", "1b", 0.2568, 0.5, 0.8321], ["S", "1b", 0.7692, 0.5, 0.1662]], "relaxed_in": "r²SCAN+rVV10", "starting_structure": "a calculated one from the Open Quantum Materials Database"}, "ground_state": {"method": "r²SCAN+rVV10", "program": "dft", "energy_above_hull_meV_per_atom": 6, "magnetic_order": "none"}, "notes_on_the_results": {"notes": ["By Löwdin's projections, S's p orbital along the axis of Vzz holds 1.65 electrons, and the two across it 1.46 each on average. These counts move charge from anions to cations, so they compare only between sites with like neighbours, and to about 0.03 electron. In our tests an imbalance of under 0.2 electron followed the gradient poorly.", "The remaining notes are on the crystal's structure and ground state.", "At its size, the gap in r²SCAN+rVV10 is typically 20 to 40% too narrow, by our tests, and can be under half the real one."]}, "run_times": {"this_property": ["r²SCAN+rVV10 single point with electric field gradients (6 atoms, 240 k-points): 21 s on 4 vCPUs (AMD EPYC).", "r²SCAN+rVV10 single point (6 atoms, 240 k-points): 24 s on 4 vCPUs (AMD EPYC).", "Together these used 3.0 vCPU-minutes."]}}